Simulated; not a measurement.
{"formula": "Ra2H2Po", "space_group": "I4/mmm", "property": "relaxed structure and formation energy", "method": {"name": "r²SCAN+rVV10", "program": "our DFT code", "known_error": "On compounds with a large volume per atom in our tests, it missed measured formation enthalpies by 0.06 eV per atom and volumes by 1.7% on average."}, "notes": ["A learned potential took the relaxation's first steps, and DFT finished it. No distortion of lower symmetry was looked for, except any that an order of spins or orbitals brings, so the crystal may be unstable against one.", "The values with spin–orbit coupling rest on a further run, with no atom moved. All the others leave it out. In our tests on six compounds, our DFT code and VASP differed by 0.01 eV per atom on average in the coupling's effect on the formation energy.", "The hull is built from a list of measured and predicted phases of these elements, in the same method. Most of those were relaxed by a learned potential and then loosely by DFT, which in a few left the potential's cell as it was.", "Without spin–orbit coupling, which lowers free atoms of Tl, Pb, Bi and Po, the cohesive energy is too high.", "The density takes Po's mass number as 209.", "The formation energy leaves out zero-point energy, which matters with so much hydrogen.", "Our list of phases has no other structure of this formula, so none was compared.", "Nearly all the compounds of Po and Ra from which the hull is built are copies of like elements' compounds, so a missing competing phase is likelier than usual.", "Polonium and radium have no stable isotopes, so this crystal is radioactive.", "Without spin–orbit coupling, the gap in r²SCAN+rVV10 of a compound of Pb, Bi or Po can be far wider than the real one, as it is in PbTe and Bi₂Te₃.", "With spin–orbit coupling a gap in r²SCAN+rVV10 is usually too narrow, so it needn't be nearer the real one than the gap without."], "values": {"formation_energy_eV_per_atom": -1.057, "energy_above_hull_meV_per_atom": 0, "cohesive_energy_eV_per_atom": 3.15, "band_gap_eV": 1.88, "gap_is_direct": false, "least_direct_gap_eV": 1.9, "density_g_per_cm3": 7.36, "volume_Å3_per_atom": 29.93, "magnetic_order": "none", "formation_energy_with_spin_orbit_eV_per_atom": -1.021, "band_gap_with_spin_orbit_eV": 1.21, "least_direct_gap_with_spin_orbit_eV": 1.24, "dimensions_of_bonding": 3, "is_polar": false, "nearest_neighbours_Å": {"Ra–H": 2.75, "Ra–Po": 3.83}, "neighbours": {"Ra": "4 H at 2.75 Å and 4 Po at 3.83 Å", "H": "4 Ra at 2.75 Å", "Po": "8 Ra at 3.83 Å"}, "lowest_mixture_of_other_formulas": [{"formula": "RaH2", "space_group": "Pnma", "share_of_atoms": 0.6, "formation_energy_eV_per_atom": -0.56, "structure_is_by_analogy": true}, {"formula": "RaPo", "space_group": "Fm-3m", "share_of_atoms": 0.4, "formation_energy_eV_per_atom": -1.755, "structure_is_by_analogy": true}], "energy_above_that_mixture_meV_per_atom": -19}, "structure": {"cell": {"a": 4.577, "c": 14.289}, "sites": [["Ra", "4e", 0, 0, 0.357], ["H", "4d", 0, 0.5, 0.25], ["Po", "2a", 0, 0, 0]], "relaxed_in": "r²SCAN+rVV10", "before_relaxation": {"source": "a guess, made by putting other elements into another crystal's structure, with its cell estimated from like compounds, by learned potentials and a fit to DFT's volumes", "space_group": "I4/mmm", "cell": {"a": 4.494, "c": 15.077}, "sites": [["Ra", "4e", 0, 0, 0.3598], ["H", "4d", 0, 0.5, 0.25], ["Po", "2a", 0, 0, 0]]}}, "notes_on_the_results": {"notes": ["Through its 4 H, Ra shares edges with 4 Ra, and corners with 4 Ra (Ra–H–Ra 112°). That count leaves out Po.", "The formation energy is relative to bcc Ra, H₂ molecules and simple cubic Po.", "The relaxed crystal is itself among the listed phases, one built by analogy with a form of Ba₂H₂Te.", "No moments survive from a start with parallel spins.", "The band gap is indirect, from a point near k = (0.23, 0, 1) to the zone-boundary point k = (0, 0, 1). The least direct gap lies at the zone-boundary point k = (0, 0, 1). Here k is in the reciprocal axes of the conventional cell."]}, "run_times": {"relaxation_and_ground_state": ["The learned potential PET-MAD, first guess at the structure, which DFT may not use (5 atoms): 9 s on 4 vCPUs (AMD EPYC).", "Our DFT code, r²SCAN+rVV10 single point, 3 runs (5 atoms): from 10 s (36 k-points) to 26 s (75 k-points, spin-polarised) on 4 vCPUs (Intel Xeon), summing to 49 s.", "Our DFT code, r²SCAN+rVV10 relaxation, 2 runs (5 atoms, 75 k-points): 14 s (2 steps) and 66 s (10 steps) on 4 vCPUs (Intel Xeon).", "Our DFT code, r²SCAN+rVV10 single point with band energies, 2 runs (5 atoms, 75 k-points): 13 s (bands at 55 k-points) and 13 s (bands at 13 k-points) on 4 vCPUs (Intel Xeon).", "Our DFT code, r²SCAN+rVV10+SOC single point with band energies (5 atoms, 36 k-points, bands at 10 k-points): 36 s on 4 vCPUs (Intel Xeon).", "Our DFT code, r²SCAN+rVV10+SOC single point with band energies (5 atoms, 36 k-points, with a search for the band edges over many further k-points): 42 s on 16 vCPUs (Intel Xeon).", "Together these used 25 vCPU-minutes."]}}